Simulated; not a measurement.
{"formula": "Ti0.25Lu0.75B2", "space_group": "P6/mmm", "property": "random alloy", "of": {"alloy": "Ti1-xLuxB2", "x": 0.75}, "method": {"name": "r²SCAN on a special quasirandom cell of 60 atoms, at 0 K and without the entropy of mixing", "program": "The DFT code, and icet 4.0 for the arrangement", "known_error": "We have no test on such alloys, and in our tests on eight alloys of two metals, the mixing energy missed the measured or fitted one by 17 meV per atom on average, and by 48 in Cu–Au."}, "notes": ["Neither end member was found to have moments, and the cell was calculated without spin.", "The distances are means over each shared site's 12 nearest atoms.", "The formation energy is relative to hcp Lu (ferromagnetic in r²SCAN, unlike the real metal; the moments lower that metal by about 25 meV per Lu atom), ω-Ti (lower in r²SCAN than its usual form) and α-rhombohedral B."], "values": {"mixing_energy_meV_per_atom": 45.3, "interaction_parameter_eV_per_shared_site": 0.725, "formation_energy_eV_per_atom": -0.81, "density_g_per_cm3": 8.73, "volume_Å3_per_atom": 10.45, "volume_above_vegards_law_percent": 0.2, "mean_nearest_neighbour_distances_Å": {"Ti–B": 2.53, "Lu–B": 2.58}}, "structure": {"cell": {"a": 3.177, "c": 3.586}, "sites": [[{"Ti": 0.25, "Lu": 0.75}, "1a", 0, 0, 0], ["B", "2d", "1/3", "2/3", 0.5]], "relaxed_in": "r²SCAN", "starting_structure": "one between the relaxed TiB2 and LuB2, both begun in the structure of TiB2, which is a measured one from the Crystallography Open Database"}, "ground_state": {"method": "r²SCAN", "program": "dft", "energy_above_hull_meV_per_atom": 45}, "notes_on_the_results": {"notes": ["The mixing energy takes the end members on the cell's own k-points, and would be 45.5 meV per atom with them on their usual meshes. In our tests on small cells of metals, the k-points left errors of up to 4 meV per atom in the mixing energy.", "The structure is the supercell's average, in TiB2's symmetry, and the atoms lie up to 0.10 Å from its sites. A learned potential took the relaxation's first steps, and DFT finished it."]}, "run_times": {"this_property": ["r²SCAN single point, 5 runs (3 atoms): from 3 s (448 k-points, spin-polarised) to 16 s (3,600 k-points) on 4 vCPUs, summing to 30 s.", "r²SCAN relaxation, 2 runs (3 atoms): 4 s (12×12×12 k-mesh, 6 steps) and 20 s (10,164 k-points, 7 steps) on 4 vCPUs.", "r²SCAN single point with band energies (3 atoms, 2,028 k-points, bands at 580 k-points): 4 s on 4 vCPUs (Intel Xeon 6975P-C).", "The learned potential PET-MAD, first guess at the structure, which DFT may not use (3 atoms): 11 s on 4 vCPUs (AMD EPYC).", "r²SCAN single point, 4 runs (3 atoms): from 5 s (294 k-points, spin-polarised) to 8 s (1,210 k-points, spin-polarised, light settings) on 4 vCPUs (Intel Xeon), summing to 26 s.", "r²SCAN single point, 2 runs: 16 s (3 atoms, 3,600 k-points) and 2.5 min (60 atoms, 180 k-points) on 16 vCPUs (Intel Xeon).", "r²SCAN relaxation (3 atoms, 1,440 k-points, 5 steps): 9 s on 4 vCPUs (Intel Xeon).", "r²SCAN relaxation, 2 runs: 11 s (3 atoms, 7,938 k-points, 4 steps) and 2.8 min (60 atoms, 4×4×4 k-mesh, 5 steps) on 16 vCPUs (Intel Xeon).", "r²SCAN single point with band energies (3 atoms, 1,584 k-points, bands at 448 k-points): 9 s on 4 vCPUs (Intel Xeon).", "The learned potential PET-MAD, relaxations of the shaken end members, with the choice of their supercell (60 atoms): 31 s on 4 vCPUs (AMD EPYC).", "icet and the learned potential PET-MAD, search for a special quasirandom structure, and its relaxation to start DFT from (60 atoms): 23 s on 4 vCPUs (AMD EPYC).", "Together these used 1.7 vCPU-hours.", "Its runs, timed or not, include those on its pure end members."]}}